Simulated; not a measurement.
{"film": "amorphous Ga–Zn oxide (Ga:Zn = 1:5)", "defect": "a proton", "series": "Protons in whole cells of amorphous In–Ga–Zn oxides, from film to film", "method": "Plane-wave PAW DFT in our DFT code, at the one k-point (¼, ¼, ¼) and at the film's own fixed lattice. r²SCAN found the structures, with the middle of a smooth cutoff at 330 eV in the searches and then at 540 eV. HSE06, DD-PBE0 and HISS are single points at those structures, at 510 eV. DD-PBE0 has 1/ε∞ = 0.288 of exact exchange, by the film's calculated ε∞, and HISS is a double range-separated hybrid. An even number of electrons was relaxed without spin, and then tested for a lower magnetic state in r²SCAN, but not in the hybrids. \"HSE06, relaxed\" has each structure converged again in HSE06. The search alone was at the k-point (½, ½, ½). A site is named by the metals about its O in the perfect film. The proton was relaxed from three starts on every O, and from more on the lower ones, with no anneal of the film. The hydride was relaxed in holes throughout the cell, and again about the lowest. A minimum or a hop wasn't kept if its atoms that move over 0.5 Å are 20 or more, and form a chain across the cell, and so join their own images. A glass can relax for good when it's disturbed. So at low or limiting minima the defect was undone and the film relaxed, and any gain of over 0.05 eV was added back there, and at each minimum that is nearer to that film than to the first. That test can miss a gain, so a low site may still owe some of its depth to one. It can also find a gain that a form hadn't taken, which puts that form too high. At −1, H was also searched throughout the cell as a hydroxyl beside two electrons that metals trap, mostly by drawing two metals together as the O between them made way. That search was at (¼, ¼, ¼), and passed over any form whose undoing left the glass itself lower. Each such form has its own correction for images. It had no hops, so how fast it arises is unknown. The table's energies are r²SCAN single points at 540 eV on the search's structures. An O's lowest minimum may also be one that the search for hops came upon, and the low sites were searched hardest. The cell's lowest were relaxed again at 540 eV. A linear fit of ours, of the hybrids' energies to interatomic distances, then picked any further minima of charge +1 that a hybrid might put under the lowest, and up to three of those were converged too. One was passed over if it lay in another relaxed film, or if its own or a neighbour's undoing showed a gain in r²SCAN, or by that fit one of over half its depth in a hybrid. No value is the fit's. A formation energy has the Fermi level at the same method's conduction edge, with the atoms at rest, counts O from ½O₂ and H from ½H₂, and has Kumagai and Oba's correction for a charge's images, as the mean over the cell's converged structures at that charge. The level is the Fermi level at which the lowest forms that were found at the two charges tie, wherever they lie in the cell. It's counted from that edge, so one in the gap is negative. Lengths, charges and harmonic wavenumbers are r²SCAN's. In, Ga and Zn count as bonded to O within 2.65, 2.35 and 2.5 Å, and to H within 2.45, 2.2 and 2.25. A bond to O is broken or made if it passes that by 0.15 Å on both sides.", "film's_making": "The film is modelled by 7 cubic, periodic and stoichiometric cells of 150 atoms, with no surface and no hydrogen of their own. A learned potential cooled each from a melt, at 30 K/ps from 1,900 to 700 K, at no pressure. Most compositions were cooled more slowly, but those like this one then tend to crystallise. 1 more of this film's cells was dropped for beginning to crystallise. r²SCAN relaxed the cells to zero pressure, though a cube keeps a shear stress of about 1 GPa, and aged them: it put a vacancy (neutral, and +2) or a proton at each O, or a hydride beside each metal atom, relaxed, undid that and relaxed again, and kept any form that was over 0.04 eV lower with no O–O or metal–metal bond. A wider search can still find lower ones. A sputtered or ALD film isn't made so, and its structure may differ.", "known_errors": "In six cells of different compositions, r²SCAN's search for the proton went on with more starts at every O and about 70% more hops, which lowered the lowest site in one, by 0.06 eV. An anneal by a learned potential, of 32 ps at up to 900 K, then led to a deeper site in two, by 0.12 and 0.18 eV (9 and 15% of the long-range barrier), or in all six, by up to 0.5, if changes that span the cell count. None of those cells was of lowered density. Some of a site's depth in a hybrid may be a gain of the film's that r²SCAN lacks. The remaining tests were of defects at single sites in such films. Forms in five compositions were relaxed again in cells eight times as large, in r²SCAN at the lower cutoff and with no new search. Some bare vacancies then gave their electrons to the band, and fell by 0.4 to 1.5 eV (30% of r²SCAN's gap or more), so the small cell can hold forms that a film wouldn't. They were all three neutral ones whose filled level lay within 0.3 eV of the conduction edge, three of 13 from there to 0.7, and seven of nine at +1 within 0.6, but none of 13 deeper forms. With electrons kept at the defect, 39 levels moved by 0.05 eV (root mean square; 4% of that gap), and 81 formation energies by 0.06, but 20 others, in which more than five atoms move over 0.5 Å, by 0.18 (15%). At the same structures, 16 r²SCAN levels differed in VASP by 0.04 eV, and 40 formation energies by 0.07 (root mean squares; 3 and 5% of the gap). From each method's conduction edge, 29 levels lay on average 0.57 eV higher in r²SCAN than in the RPA with G₀W₀'s edge, and 0.40 higher in HSE06 (19 and 14% of G₀W₀'s gap). DD-PBE0's and HISS's differed from the RPA's by 2 and 5% of it (root mean squares), though their gaps are 17% wider. Those tests were made before the hydroxyl was searched at −1. With about twice the starts its energy stayed within 0.05 eV at 17 of 24 sites, fell at six, by up to 0.3 eV (about 25% of r²SCAN's gap), and rose at one, by 0.4. A site then also starts from the whole cell's other minima, which lowered about one in eight, by a median of 0.3 eV and up to 1.2. Others may be missed by as much. In cells eight times as large, 20 forms with two electrons trapped beside one H were relaxed again too. Five of the nine whose filled level lay over r²SCAN's conduction edge or within 0.3 eV of it gave them to the band, but none of 11 deeper ones. With their electrons kept, their levels moved by 0.05 eV (root mean square; 3% of r²SCAN's gap). With the hydroxyl, 13 r²SCAN levels differed in VASP by 0.02 eV (2% of the gap), and 11 lay on average 0.57 eV over the RPA's, HSE06's 0.36 over, DD-PBE0's 0.04 under and HISS's 0.06 over (19, 12, 1 and 2% of G₀W₀'s gap). The correction for images puts its whole charge at the H, which by a model of two point charges lowers its level by about 0.02 eV.", "lab_check": "We found no measured thermodynamic level or formation energy of this defect in an amorphous film, so those and their trends with composition are unchecked. r²SCAN and HSE06 make H a shallow donor in crystalline ZnO, In₂O₃ and β-Ga₂O₃, as H or muonium is observed to be, while DD-PBE0 and HISS put its (+1/−1) level 0.3 eV under β-Ga₂O₃'s conduction edge. In dense amorphous InGaZnO₄ each method makes the lowest H⁺ stabler than the lowest H⁻ up to the conduction edge, in all eight cells, and in HSE06 no neutral atom was stable at any of 58 sites, as measured carriers and muons imply. A hydroxyl beside two trapped electrons, which was searched after that check, is stabler than the cell's lowest H⁺ at the edge in one of them in DD-PBE0 and HISS, and in none in r²SCAN or HSE06. With no bar set, H⁻'s filled level there (at the 50 or so sites where it stood out from the valence band) was on average 27% shallower in HSE06 than a measured state that grows with H but may be OH's, and 3 to 6% deeper in HISS and DD-PBE0. Five of hydrogen's harmonic wavenumbers in crystalline ZnO and In₂O₃ were 5.3% from measured ones in r²SCAN (root mean square, with the stretches' anharmonicity taken out), which just misses our bar of 5%. HSE06's gap of amorphous InGaZnO₄ is 21% under measured ones, and DD-PBE0's and HISS's are 8 to 9% over.", "cell": {"name": "cell 5", "atoms": "Ga12 Zn60 O78", "side_Å": 12.34, "film's_density_g/cm³": 5.27, "defects_per_cm³": "5e+20"}, "table_in_r²SCAN": {"columns": "the O and its metals; and at its lowest minimum, H's distances to that O and to the next in Å, the furthest move of an atom of the film in Å, and the energy. Energies are in eV, over the table's lowest.", "rows": ["72 GaZn3 0.972 2.41 0.5 1.00", "73 Zn4 0.969 2.00 1.2 0.89", "74 Zn5 0.979 2.00 1.7 0.60", "75 GaZn3 0.982 2.00 1.0 0.73", "76 GaZn2 1.034 1.52 0.7 0.70", "77 GaZn3 0.973 2.39 0.8 0.69", "78 GaZn3 0.998 1.73 1.1 0.64", "79 GaZn2 0.980 2.09 0.5 0.90", "80 GaZn2 0.979 2.00 0.7 0.44", "81 GaZn2 1.000 1.89 0.8 0.82", "82 Zn4 0.983 1.99 0.7 0.68", "83 GaZn2 0.967 2.62 0.8 0.69", "84 GaZn2 1.018 1.62 0.7 0.48", "85 GaZn3 0.973 2.18 0.5 1.09", "86 Zn4 0.979 1.98 0.9 0.31", "87 Zn4 0.977 1.91 0.7 0.22", "89 Zn4 0.969 2.19 0.9 0.22", "90 Zn4 0.986 1.82 1.0 0.66", "91 Zn3 0.970 2.49 0.6 0.44", "92 Zn4 0.988 1.72 0.5 0.52", "93 GaZn3 0.987 1.87 0.7 1.44", "94 Zn4 1.017 1.54 0.8 0.58", "95 Zn4 0.984 1.81 0.7 0.56", "96 GaZn3 1.016 1.56 0.4 0.68", "97 GaZn3 0.987 1.92 0.6 1.00", "98 Zn4 0.990 1.75 1.0 1.13", "99 Zn4 0.996 1.64 0.5 0.70", "100 Zn4 1.019 1.63 1.0 0.10", "101 GaZn3 0.974 2.27 0.4 0.90", "102 Zn4 0.975 2.12 0.7 0.92", "103 GaZn2 1.026 1.67 0.4 0.94", "104 Zn4 0.978 1.94 0.5 1.20", "105 GaZn3 1.019 1.67 1.7 0.72", "106 Ga2Zn 0.999 1.72 2.2 0.59", "107 Zn4 0.995 1.81 0.5 1.31", "108 Zn4 0.979 1.97 0.9 1.12", "109 GaZn3 0.990 1.74 0.8 1.47", "110 Zn4 0.970 2.45 0.9 0.68", "111 GaZn3 1.028 1.56 1.1 0.80", "112 Zn5 0.990 1.86 0.7 0.43", "113 GaZn2 0.976 2.18 0.5 0.49", "114 GaZn3 0.979 2.00 1.1 1.21", "115 GaZn3 0.972 2.03 1.2 1.27", "116 GaZn3 1.007 1.62 0.5 1.18", "117 Zn4 0.986 1.81 1.0 0.98", "118 Zn4 1.024 1.64 0.9 0.67", "119 GaZn2 1.020 1.66 1.8 0.76", "120 Ga2Zn 1.009 1.70 0.8 1.04", "121 Zn4 0.992 1.77 0.7 0.55", "122 Zn4 0.975 2.03 0.9 1.08", "123 GaZn3 1.023 1.61 1.2 0.83", "124 Zn3 1.009 1.66 1.1 0.00", "125 GaZn3 0.989 1.84 0.4 1.10", "126 GaZn2 1.037 1.53 0.7 0.96", "127 Zn4 0.971 2.09 1.0 0.53", "128 Zn4 0.991 1.74 0.8 0.68", "129 Zn4 0.982 1.89 0.5 1.39", "130 Zn4 0.977 2.06 1.1 0.37", "131 GaZn2 0.975 2.25 1.2 0.91", "132 Zn4 1.009 1.62 1.2 1.19", "133 Ga3 1.013 1.66 1.2 1.50", "134 GaZn2 1.027 1.56 0.5 0.77", "135 Zn4 0.973 2.24 1.8 0.32", "136 GaZn3 1.010 1.62 1.0 1.05", "137 GaZn2 1.011 1.62 0.8 0.40", "138 GaZn2 0.967 2.78 0.5 1.00", "139 Zn4 0.969 2.54 1.0 1.26", "140 GaZn3 0.985 1.97 0.8 1.31", "141 Zn4 0.971 1.91 0.5 0.61", "142 GaZn2 0.968 2.74 0.6 0.82", "143 Zn4 1.033 1.55 0.6 0.84", "144 GaZn3 0.994 1.81 1.4 0.90", "145 GaZn3 0.975 2.00 0.8 1.17", "146 GaZn3 0.991 1.78 0.8 1.35", "147 GaZn2 1.009 1.67 0.3 0.36", "148 Zn4 0.974 2.07 0.7 0.47", "149 GaZn3 1.000 1.67 0.8 1.41"], "mean_eV": 0.81, "standard_deviation_eV": 0.34, "mean_by_metals_eV": {"GaZn2": "0.71 at 16 sites", "Zn4": "0.73 at 31 sites", "GaZn3": "1.04 at 23 sites"}}, "O_on_which_no_minimum_was_kept": {"Ga2Zn": 1}, "cell's_gap_eV": {"r²SCAN": 1.3, "HSE06": 2.52, "DD-PBE0": 3.59, "HISS": 3.4, "HSE06, relaxed": 2.54}, "lowest_at_charge_+1": [{"site": "O 124 (Zn3)", "its_metals_in_the_perfect_film_(and_how_many_O_each_has)": "Zn at 1.88 Å (4 O), Zn at 1.90 Å (4 O), Zn at 1.90 Å (4 O)", "hydrogen_is": "a hydroxyl", "hydrogen": [{"nearest_O_Å": 1.008, "next_O_Å": 1.66, "between_those_O_Å": 2.64, "nearest_O's_metals": "Zn at 1.98 Å (4 O), Zn at 2.02 Å (4 O), Zn at 2.03 Å (4 O)", "Bader_charge_e": 0.62}], "H's_wavenumbers_cm⁻¹": [2869, 1157, 1090], "film's_change": {"furthest_move": "Zn by 1.10 Å", "move_over_0.5_Å": "1 Zn and 2 O", "bonds_broken": "2 Zn–O", "bonds_made": "1 Zn–O"}, "atoms_within_3.5_Å_xyz": "H 0.00 0.00 0.00; O 0.34 0.44 -0.84; O -0.35 -1.09 1.20; Zn 2.30 0.24 -0.68; Zn 0.04 -0.94 -2.30; Zn 1.05 -2.26 0.49; Zn -0.37 2.30 -1.19; Zn -1.85 -1.87 0.16; O -1.87 -1.23 -1.75; Zn 0.17 -0.17 2.87; O 0.85 -2.57 -1.49; O 2.50 1.78 0.49; O 2.98 -1.48 0.04; Zn -2.50 0.44 -2.33; O -1.17 1.68 -2.83", "formation_energy_eV": {"r²SCAN": -1.04, "HSE06": -0.82, "DD-PBE0": -0.38, "HISS": -0.49, "HSE06, relaxed": -0.81}}, {"site": "O 100 (Zn4)", "its_metals_in_the_perfect_film_(and_how_many_O_each_has)": "Zn at 1.98 Å (4 O), Zn at 1.99 Å (4 O), Zn at 2.02 Å (4 O), Zn at 2.27 Å (4 O)", "hydrogen_is": "a hydroxyl", "hydrogen": [{"nearest_O_Å": 1.019, "next_O_Å": 1.63, "between_those_O_Å": 2.62, "nearest_O's_metals": "Zn at 2.05 Å (4 O), Zn at 2.10 Å (4 O), Zn at 2.11 Å (4 O)", "Bader_charge_e": 0.62}], "H's_wavenumbers_cm⁻¹": [2714, 1201, 1130], "film's_change": {"furthest_move": "Zn by 1.01 Å", "move_over_0.5_Å": "1 Zn and 1 O", "bonds_broken": "1 Zn–O", "bonds_made": "1 Zn–O"}, "atoms_within_3.5_Å_xyz": "H 0.00 0.00 0.00; O -0.17 -0.71 0.71; O 0.48 0.75 -1.37; Zn 1.28 -1.98 0.02; Zn -1.75 -1.65 -0.34; Zn 0.38 0.17 2.53; Zn 2.36 0.55 -1.09; Zn 0.27 -0.66 -2.71; O -1.67 -1.02 -2.22; Zn -0.21 2.54 -1.61; O 1.04 -2.33 -1.92; O 3.14 -1.16 -0.38; O 2.67 2.08 0.08", "formation_energy_eV": {"r²SCAN": -0.94, "HSE06": -0.72, "DD-PBE0": -0.29, "HISS": -0.41, "HSE06, relaxed": -0.71}}], "lowest_H⁻_at_charge_−1,_from_149_starts": [{"hydrogen_is": "H on metal", "hydrogen": [{"nearest_O_Å": 2.612, "its_metals": "Zn at 1.69 Å (3 O), Zn at 2.01 Å (4 O)", "Bader_charge_e": -0.48}], "H's_wavenumbers_cm⁻¹": [1312, 840, 598], "film's_change": {"furthest_move": "Zn by 0.91 Å", "move_over_0.5_Å": "2 Zn", "bonds_broken": "1 Zn–O", "bonds_made": "1 Zn–O"}, "atoms_within_3.5_Å_xyz": "H 0.00 0.00 0.00; Zn 1.15 -0.03 -1.24; Zn -0.57 -1.69 0.92; Zn -1.36 -0.55 -1.90; Zn 1.17 0.48 2.14; O -0.71 -2.35 -0.90; O 0.57 2.23 1.40; O 1.00 -1.47 2.04; Zn 0.53 2.79 -0.44; O 2.17 1.62 -1.01; O 0.12 0.07 -2.92; O 2.32 -1.54 -0.97; O -2.41 -0.98 1.40; O -2.62 0.81 -1.23; Zn -2.86 0.84 0.66; Zn 2.65 -1.81 0.89; O 3.14 0.10 1.50", "formation_energy_eV": {"r²SCAN": 0.7, "HSE06": 0.51, "DD-PBE0": 0.05, "HISS": 0.15, "HSE06, relaxed": 0.5}}, {"hydrogen_is": "H on metal", "hydrogen": [{"nearest_O_Å": 2.636, "its_metals": "Zn at 1.69 Å (3 O), Zn at 2.08 Å (4 O)", "Bader_charge_e": -0.48}], "H's_wavenumbers_cm⁻¹": [1313, 783, 610], "film's_change": {"furthest_move": "Zn by 0.96 Å", "move_over_0.5_Å": "2 Zn and 2 O", "bonds_broken": "2 Zn–O", "bonds_made": "2 Zn–O"}, "atoms_within_3.5_Å_xyz": "H 0.00 0.00 0.00; Zn 1.04 -0.08 -1.32; Zn -0.64 -1.80 0.82; Zn 1.09 0.43 1.98; Zn -1.46 -0.66 -2.07; O 0.95 -1.54 1.92; O -0.80 -2.38 -1.03; O 0.68 2.30 1.37; O 2.06 1.59 -1.14; Zn 0.46 2.81 -0.52; O 2.25 -1.59 -1.10; O -2.49 -1.10 1.26; O 0.05 -0.01 -3.02; Zn -2.92 0.71 0.50; O -2.70 0.71 -1.39; Zn 2.59 -1.85 0.76; O -2.13 1.56 2.04; O 3.05 0.13 1.37", "formation_energy_eV": {"r²SCAN": 0.73, "HSE06": 0.54, "DD-PBE0": 0.08, "HISS": 0.17, "HSE06, relaxed": 0.53}}], "level_(+1/−1)_with_H⁻_alone_at_−1,_from_the_conduction_edge_eV": {"r²SCAN": 0.87, "HSE06": 0.67, "DD-PBE0": 0.21, "HISS": 0.32, "HSE06, relaxed": 0.65}, "methods_agree_on_its_sign": true, "lowest_hydroxyls_beside_two_trapped_electrons_at_charge_−1,_from_375_starts": [{"hydrogen_is": "a hydroxyl", "hydrogen": [{"nearest_O_Å": 0.969, "next_O_Å": 2.1, "between_those_O_Å": 2.92, "nearest_O's_metals": "Zn at 2.07 Å (5 O), Zn at 2.07 Å (5 O), Zn at 2.11 Å (4 O)", "Bader_charge_e": 0.57}], "trapped_electrons": {"of_the_highest_filled_level": "Zn with 2 O has 21% (and gains 0.63 e), Zn with 3 O has 16% (and gains 0.43 e)", "closest_of_those_metals": "Zn–Zn at 2.35 Å, against 3.22 in the perfect film"}, "H's_wavenumbers_cm⁻¹": [3654, 921, 612], "film's_change": {"furthest_move": "O by 1.94 Å", "move_over_0.5_Å": "6 O and 6 Zn", "bonds_broken": "1 Ga–O and 8 Zn–O", "bonds_made": "2 Ga–O and 8 Zn–O"}, "atoms_within_3.5_Å_xyz": "H 0.00 0.00 0.00; O 0.54 -0.65 0.48; O -1.73 1.17 0.17; Zn -0.70 -2.30 0.25; Zn -0.11 2.41 -0.78; O 0.14 1.16 -2.30; Zn 0.85 0.06 2.45; Zn 2.57 -0.54 0.11; O -1.48 -1.75 -1.56; Zn -2.74 -0.49 -0.51; O -2.29 -1.33 1.18; Zn -2.09 0.50 2.08; Zn -1.30 -0.19 -2.73; Zn 1.96 0.32 -2.43; O 2.35 -1.50 -1.72; O 2.63 0.57 1.88; O -0.55 1.25 3.17", "formation_energy_eV": {"r²SCAN": 0.13, "HSE06": 0.0, "DD-PBE0": -0.38, "HISS": -0.07, "HSE06, relaxed": -0.02}, "notes": ["Here, in r²SCAN, the highest filled level lies over the conduction edge or within 0.3 eV of it, so in a larger cell the band may take its electrons.", "The film doesn't go back once this form is undone, but in r²SCAN stays 0.60 eV over where it began, which could hide a gain of its own."]}], "that_level_with_the_lower_of_H⁻_and_a_hydroxyl_beside_two_trapped_electrons_eV": {"r²SCAN": 0.58, "HSE06": 0.41, "DD-PBE0": 0.0, "HISS": 0.21, "HSE06, relaxed": 0.39}, "methods_agree_on_that_one's_sign": false, "note_on_it": "In r²SCAN it rests on a shallow trap, whose electrons the band may take in a larger cell.", "notes": ["The defect was undone at 61 minima of charge +1, and the film gained under 0.05 eV at each."], "run_times": ["rough r²SCAN relaxations of a search, in our DFT code, 165 runs (150 to 151 atoms): 62 to 2,118 s each on 4 vCPUs (AMD EPYC, Intel Xeon).", "r²SCAN single points at the search's sites, with the search for lower states, in our DFT code, 4 runs (151 atoms): 20 to 84 s each on one H100.", "r²SCAN relaxation and single point, in our DFT code, 12 runs (150 to 151 atoms): 154 to 292 s each on 8 vCPUs (AMD EPYC, Intel Xeon).", "single points in HSE06, DD-PBE0, HISS, with the search for lower states, in our DFT code, 16 runs (151 atoms): 34 to 79 s each on one H100.", "HSE06 relaxation and single point, in our DFT code, 8 runs (151 atoms): 20 to 26 s each on one H100.", "single points in HSE06, DD-PBE0, HISS, with the search for lower states, in our DFT code, 12 runs (150 to 151 atoms): 496 to 1,341 s each on 16 vCPUs (AMD EPYC, Intel Xeon).", "HSE06 relaxation and single point, in our DFT code, 3 runs (150 to 151 atoms): 290 to 440 s each on 16 vCPUs (AMD EPYC).", "single points in r²SCAN, HSE06, DD-PBE0, HISS, with the search for lower states, in our DFT code (150 atoms): 4,962 s on 16 vCPUs (Intel Xeon).", "single points in HSE06, with the search for lower states, in our DFT code (150 atoms): 33 s on one H100.", "the whole cell's rough r²SCAN force constants, by finite differences, in our DFT code, 4 runs (151 atoms): 4,781 to 6,992 s each on 4 vCPUs (AMD EPYC).", "the whole cell's rough r²SCAN force constants, by finite differences, in our DFT code, 20 runs (151 atoms): 102 to 140 s each on one H100.", "r²SCAN saddle search and single point, in our DFT code, 17 runs (151 atoms): 136 to 360 s each on 8 vCPUs (AMD EPYC, Intel Xeon).", "HSE06 saddle search and single point, in our DFT code, 8 runs (151 atoms): 435 to 1,639 s each on 16 vCPUs (AMD EPYC, Intel Xeon).", "HSE06 saddle search and single point, in our DFT code, 9 runs (151 atoms): 21 to 37 s each on one H100.", "the molecule H₂ in each method, in our DFT code (2 atoms): 46 s on one H200.", "r²SCAN force constants by finite differences, in our DFT code, 10 runs (151 atoms): 184 to 649 s each on 8 vCPUs (AMD EPYC, Intel Xeon)."]}